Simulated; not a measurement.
{"formula": "NaCa2LaO4", "space_group": "P2/m", "property": "band gap", "method": {"name": "HSE06, without phonons or spin–orbit coupling, but for the values that name the coupling", "program": "dft", "known_error": "In our tests on crystals other than halides to which it gave 4 to 6 eV, HSE06 missed 14 measured band gaps by 0.4 eV on average, nearly always too narrow, and 28 edges of absorption by as much, either way."}, "notes": ["Coordinates of k are in the reciprocal axes of the conventional cell."], "structure": {"cell": {"a": 5.864, "b": 3.517, "c": 5.993, "beta": 107.93}, "sites": [["Na", "1a", 0, 0, 0], ["Ca", "1f", 0, 0.5, 0.5], ["Ca", "1g", 0.5, 0, 0.5], ["La", "1e", 0.5, 0.5, 0], ["O", "2m", 0.2536, 0, 0.7449], ["O", "2n", 0.2695, 0.5, 0.2673]], "relaxed_in": "r²SCAN", "starting_structure": "a calculated one from the Alexandria database"}, "values": {"band_gap_eV": 4.19, "gap_type": "indirect", "valence_top_at": "zone-boundary point k = (0.5, 0.5, −0.5)", "conduction_bottom_at": "Γ", "least_direct_gap_eV": 4.28, "least_direct_gap_at": "Γ", "band_gap_with_spin_orbit_eV": 4.18}, "ground_state": {"method": "r²SCAN", "program": "dft", "energy_above_hull_meV_per_atom": 51, "band_gap_eV": 3.22, "magnetic_order": "none"}, "notes_on_the_results": {"notes": ["The gap with spin–orbit coupling is HSE06's, less the 0.01 eV that the coupling takes from the gap in r²SCAN on this structure."]}, "run_times": {"this_property": ["HSE06 single point with band energies (8 atoms, 50 k-points, bands at 8 k-points): 5 s on 16 vCPUs (AMD EPYC).", "r²SCAN+SOC single point with band energies (8 atoms, 80 k-points, with a search for the band edges over many further k-points): 16 s on 16 vCPUs (Intel Xeon).", "Together these used 5.6 vCPU-minutes.", "Of these, the runs added for a study of the band edges with spin–orbit coupling (methods run: r²SCAN+SOC) used 4.3 vCPU-minutes.", "A calculation may also rest on runs that weren't added for it."]}}